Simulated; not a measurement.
{"formula": "C18H28N2O2", "space_group": "P-1", "property": "band gap under pressure", "method": {"name": "r²SCAN+rVV10, from cells of slightly less and more volume with the shape and atoms relaxed, at 0 K", "program": "dft", "known_error": "In our tests of r²SCAN on nine mostly stiff crystals without moments, the gap's dE/d ln V was on average 1.0 eV from the measured one and its dE/dP 7 meV per GPa, though a soft crystal's error per GPa can be many times that."}, "notes": ["Its molecules, chains or layers are only weakly bound to one another, so the modulus, and any slope per GPa, is rough.", "The remaining notes are on the crystal's structure and ground state.", "In a crystal of molecules, the gap in r²SCAN+rVV10 was typically 35 to 45% narrower than by G₀W₀ in our tests."], "caution": "Some of these results are doubtful; see the notes after them.", "structure": {"cell": {"a": 6.072, "b": 8.109, "c": 8.548, "alpha": 70.68, "beta": 81.69, "gamma": 80.09}, "sites": [["C", "2i", -0.0029, 0.1992, 0.1028], ["C", "2i", 0.0392, 0.1687, 0.2819], ["C", "2i", 0.2156, 0.1691, 0.9972], ["C", "2i", 0.24, 0.2461, 0.4658], ["C", "2i", 0.333, 0.5549, 0.3902], ["C", "2i", 0.3824, 0.2821, 0.0124], ["C", "2i", 0.3776, 0.376, 0.4819], ["C", "2i", 0.4153, 0.2459, 0.1938], ["C", "2i", 0.4548, 0.6761, 0.4098], ["H", "2i", 0.0831, 0.6653, 0.9502], ["H", "2i", 0.1162, 0.7999, 0.6449], ["H", "2i", 0.1009, 0.0279, 0.3401], ["H", "2i", 0.1205, 0.888, 0.8986], ["H", "2i", 0.0751, 0.2597, 0.5352], ["H", "2i", 0.1408, 0.5049, 0.2607], ["H", "2i", 0.1836, 0.1992, 0.8674], ["H", "2i", 0.2866, 0.0295, 0.0419], ["H", "2i", 0.3214, 0.1102, 0.5213], ["H", "2i", 0.3187, 0.4219, 0.9582], ["H", "2i", 0.419, 0.8138, 0.3365], ["H", "2i", 0.4917, 0.1074, 0.2468], ["H", "2i", 0.4696, 0.6707, 0.7932], ["H", "2i", 0.4553, 0.7409, 0.0561], ["O", "2i", 0.1723, 0.6129, 0.2812], ["N", "2i", 0.2025, 0.2779, 0.2916]], "relaxed_in": "r²SCAN+rVV10", "starting_structure": "a measured one from the Crystallography Open Database"}, "values": {"gap_slope_with_pressure_meV_per_GPa": -46.4, "gap_slope_with_log_volume_eV": 0.54, "least_direct_gap_slope_with_log_volume_eV": -0.09, "hydrostatic_bulk_modulus_GPa": 11.6}, "ground_state": {"method": "r²SCAN+rVV10", "program": "dft", "energy_above_hull_meV_per_atom": 120, "band_gap_eV": 3.43, "magnetic_order": "none"}, "notes_on_the_results": {"notes": ["With 2% less and more volume (steps of 0.02 in ln V), and the shape and atoms relaxed, the pressure changes by +0.25 and −0.21 GPa, which is a bulk modulus of 11.6 GPa. Each 1% of volume changes a by 0.32%, b by 0.36% and c by 0.17%, and the angles too.", "The r²SCAN+rVV10 gap changes by −11 meV when squeezed and by +11 meV when stretched, so dE/d ln V is 0.54 eV and dE/dP is −46.4 meV per GPa.", "The least direct gap changes by +2 meV when squeezed and by −2 meV when stretched, so its dE/d ln V is −0.09 eV and its dE/dP is 7.6 meV per GPa.", "A slope of under 1 eV in the volume is within the method's error, so even its sign is unsure.", "The remaining notes are on the crystal's structure and ground state.", "Its volume ends 8% smaller than in the measured structure from which it began. The calculation leaves out thermal and zero-point expansion."]}, "run_times": {"this_property": ["r²SCAN+rVV10 relaxation in a fixed cell, 11 runs (50 atoms, 96 k-points): from 13 s (1 step) to 81 s (8 steps) on 16 vCPUs, summing to 6.9 min.", "r²SCAN+rVV10 single point with band energies, 3 runs (50 atoms, 24 k-points): from 9 s (bands at 80 k-points) to 12 s (bands at 77 k-points) on 16 vCPUs (AMD EPYC), summing to 33 s.", "Together these used 2.0 vCPU-hours."]}}